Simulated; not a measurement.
{"formula": "ZnSb2O6", "space_group": "P4_2/mnm", "property": "point defect", "of": {"defect": "N on O's site", "site": ["O", "4f", 0.3111, 0.3111, 0]}, "method": {"name": "r²SCAN supercell at one k-point, searched from several starting structures in PBEsol, corrected for its size, and set against HSE06's band edges", "program": "VASP 6.6.1, with our DFT code for the band edges and the permittivity, our DFT code for the search for higher spins, and pydefect 0.10.1 for the correction", "known_error": "Twenty-four acceptors' levels were 0.26 eV from measured ones on average, and mostly too deep; formation energies were 0.5 eV off for Schottky and Frenkel pairs, nearly all in halides, and a like calculation of neutral oxygen vacancies was 0.8 eV off."}, "notes": ["N₂ and O₂ are taken as no richer than at 1000 K and 1 bar, and all else is at 0 K.", "The remaining notes are on the crystal's structure and ground state.", "The gap of an oxide of Zn, Cd, In or tetravalent Sn in r²SCAN is often half the real one."], "caution": "Some of these results are doubtful; see the notes after them.", "values": {"host_band_gap_eV": 2.77, "stable_charges": null, "transition_levels": [{"charges": "+1/0", "above_valence_band_eV": null, "below_conduction_band_eV": null}, {"charges": "0/-1", "above_valence_band_eV": 2.47, "below_conduction_band_eV": 0.3}], "formation_energy_with_fermi_level_at_valence_band_top_eV": {"+2": null, "+1": null, "0": 3.33, "-1": 5.8}, "formation_energy_with_fermi_level_in_mid_gap_eV": 3.33, "growth_for_these_energies": {"favours_the_defect": "most", "chemical_potentials_from_elements_at_0_K_eV": {"N": -1.03, "O": -2.04}, "in_equilibrium_with": ["N₂ gas at 1000 K and 1 bar", "solid ZnSb₂O₄ from the Materials Project"]}, "unpaired_electrons": {"+1": 2, "0": 1, "-1": 0}, "capture_of_a_carrier": {"charge_before": -1, "captures": "hole", "zero_phonon_line_eV": 2.47, "relaxation_energy_eV": 0.89, "mean_phonon_energy_meV": 62, "huang_rhys_factor": 14.4, "classical_barrier_to_nonradiative_capture_eV": 0.69, "emission_peak_if_radiative_eV": 1.57, "emission_width_at_300_K_eV": 0.61}}, "structure": {"cell": {"a": 4.682, "c": 9.294}, "sites": [["Zn", "2a", 0, 0, 0], ["Sb", "4e", 0, 0, 0.3322], ["O", "4f", 0.3111, 0.3111, 0], ["O", "8j", 0.3007, 0.3007, 0.3267]], "relaxed_in": "r²SCAN", "starting_structure": "a measured one from the Crystallography Open Database"}, "ground_state": {"method": "r²SCAN", "program": "our DFT code", "energy_above_hull_meV_per_atom": 0, "magnetic_order": "none"}, "notes_on_the_results": {"notes": ["Charges from +3 to −1 were calculated, in a supercell of 90 atoms whose images lie 10.4 Å apart. There, at one mean-value k-point, away from Γ, VASP relaxed 18 defect structures with PBEsol, and then, with r²SCAN, the best at each charge that the defect held. A relaxation stops, often at its first step in the second functional, once it is predicted to gain under 4 meV more in the first or 8 meV in the second, and that gain is counted. One that runs out of steps may have up to 50 meV left. The size correction (after Kumagai and Oba) uses a static permittivity of 10.0 to 12.6 by axis. Of two sites it is on the one that is lowest at a charge of −1, by 0.03 eV in PBEsol. Its other charges were started only there, and on another site its levels may differ.", "Aligned by the mean electrostatic potential, HSE06's valence-band top lies 0.93 eV below r²SCAN's, and its conduction-band bottom 0.28 eV above r²SCAN's, whose gap is 1.56 eV with the supercell's settings. These values leave out spin–orbit coupling, which hardly changes the ground state's gap. Unless it is said below, a deep level stays put while those edges move, so its depth changes by that edge's shift.", "At a charge of −1, it has 1 Zn at 1.94 Å and 2 Sb at 1.97 Å, where O had 2 Sb at 2.00 Å and 1 Zn at 2.06 Å. At a charge of 0, with one unpaired electron and 82% of the atoms' spin on one N, it has 1 Zn at 2.00 Å and 2 Sb at 2.07 Å, where O had 2 Sb at 2.00 Å and 1 Zn at 2.06 Å. At a charge of +1, with two unpaired electrons and 54% of the atoms' spin on one N, it has 1 Zn at 2.06 Å, 2 Sb at 2.11 Å and 1 O at 2.51 Å, where O had 2 Sb at 2.00 Å, 1 Zn at 2.06 Å and 1 O at 2.50 Å.", "At a charge of +3 it or the atoms near it can rearrange, but the best such structure that was found didn't come out stable: it has 1 O at 1.19 Å and 2 Sb at 2.10 Å, where O had 2 Sb at 2.00 Å and 1 Zn at 2.06 Å (of which 1 Zn is now 3.96 Å away), and lies 1.7 Å off the site.", "Where a closed shell's last filled and first empty orbitals lay close in energy and were at least partly localised, our DFT code relaxed it in r²SCAN both without spin and as a triplet. For the charge of +1, where they lay 0.01 eV apart, the triplet was then relaxed in VASP too, and there it lies 0.83 eV lower than the closed shell, and so takes its place. No state with opposed spins and no net moment was sought.", "At a charge of −1 the defect can capture a hole from the valence-band top, which frees 2.47 eV. The atoms then move, by 1.8 amu^½ Å in mass-weighted distance, and give 0.89 eV to phonons, so the emission peaks at 1.57 eV. Of that relaxation, 0.29 eV is the correction for the cell's size, mostly for the ions' polarisation beyond it. The motion and its forces are only those within the cell. By the forces that set off that motion, the phonons' mean energy is 62 meV, and so the Huang–Rhys factor is 14. That makes the band 0.55 eV wide at half its height in the cold, and 0.61 eV at 300 K. The two states' parabolas cross 0.69 eV up, which is the classical barrier to capture without light. Any error in HSE06's gap passes into these energies. Stiff modes rule the phonons' mean energy, so the Huang–Rhys factor is a lower bound. The hole is taken from its band's edge, though by this method it first traps itself in this crystal, by 0.23 eV, which would lower the zero-phonon line by as much. In our tests in GaN, this method's emission peaks were 0.15 to 0.9 eV too low.", "This method gives each carrier all of its band edge's move from r²SCAN to HSE06, or none of it, though a carrier may really take a part. Carriers that several atoms near the defect share are given none, which may leave the calculated state too low at a charge of +3 and +1. So the energy at a charge of +3 or +1 turns on that, and isn't settled. That leaves the list of stable charges and the level (+1/0) unsettled.", "These numbers aren't settled, and are only for information. Counted from the valence-band top, the runs put the level (+1/0) at 1.05 eV.", "Each charge's spin was chosen at a k-point that splits degenerate levels, and in PBEsol unless another came close there or a triplet was run as above, so a higher one may be the true one. Only the nearest neighbours are listed, so longer bonds may be left out. HSE06 often makes so wide a gap too narrow, by a few tenths of an eV or, in the widest, by over 2 eV, so levels may lie further from one edge or both than is given, and one just inside the true gap may be missed. The edges' error also passes into the formation energies of charged states, and of those with a shallow or localised carrier.", "With two or more holes, this defect may have a lower structure than the search found, since the atoms around it can then bond or move in more ways than were tried. So the values that this is likeliest to change aren't given, and the others are for the structures that were found."]}, "run_times": {"this_property": ["Our DFT code, r²SCAN single point (18 atoms, 75 k-points): 7 s on 4 vCPUs (Intel Xeon 6975P-C).", "Our DFT code, HSE06 single point with band energies (18 atoms, 75 k-points, bands at 2 k-points): 68 s on 16 vCPUs (AMD EPYC).", "Our DFT code, r²SCAN single point with band energies (18 atoms, 108 k-points, bands at 4 k-points): 11 s on 4 vCPUs (Intel Xeon Platinum 8488C).", "Our DFT code, r²SCAN DFPT Γ-point phonons, permittivity and Born charges with their ground state (18 atoms, 64 k-points, further k-points of its own for the field's response): 2.4 min on 4 vCPUs (AMD EPYC).", "pydefect, finite-size charge corrections, 23 runs: 2 to 5 s each on 4 vCPUs, summing to 50 s.", "Our DFT code, r²SCAN relaxation of a supercell's atoms, to compare its spins, 2 runs (90 atoms, 1 k-point): 76 s (2 steps) and 3.8 min (spin-polarised, 5 steps) on 4 vCPUs (Intel Xeon).", "Its runs, timed or not, include those on the perfect crystal, and any on an element, but not those behind its hull of competing phases."]}}